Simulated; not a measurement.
{"formula": "Ba3Zr2VO9", "space_group": "C2/m", "property": "relaxed structure and formation energy", "method": {"name": "r²SCAN+U (U = 1 eV on V)", "program": "dft", "known_error": "On oxides and halides with a U in our tests, it missed measured formation enthalpies by 0.03 eV per atom and volumes by 1% on average. Its competing phases and elements may have used any of our builds. Put on one zero, their energies agreed within 0.13 meV per atom in nine of ten, but about one magnetic run in fifty ended in another state."}, "notes": ["A learned potential took the relaxation's first steps, and DFT finished it. No distortion of lower symmetry was looked for, except any that an order of spins or orbitals brings, so the crystal may be unstable against one.", "The hull is built from a list of measured and predicted phases of these elements, in the same method. Most of those were relaxed by a learned potential and then loosely by DFT, which in a few left the potential's cell as it was.", "The energies of the metals with a U, and of O₂, F₂ and Cl₂, each have a shift that is fitted to measured formation enthalpies.", "A label such as Ba1 counts that element's sites, in the structure's order.", "Our list of phases has no other structure of this formula, so none was compared.", "Its gap is called direct or indirect in the zone of the magnetic cell, which is twice as large as the crystal's primitive cell and folds its bands.", "In our tests on six oxides and oxyhalides of Ti or V with one d electron, the gap in r²SCAN with a U was 0.1 to 0.7 eV too narrow in three, but about 0.8 too wide in the three whose measured gaps are only 0.1 to 0.2 eV.", "r²SCAN+U can choose the wrong magnetic order, or give one to a crystal that really has none.", "A U can give moments to a compound with one d electron that really has none, as it does the metal SrVO₃, and VO₂, whose ions really pair.", "With a U, an order of the d orbitals can distort a crystal far more than it really does."], "caution": "Some of these results are doubtful; see the notes after them.", "values": {"formation_energy_eV_per_atom": -3.413, "energy_above_hull_meV_per_atom": 28, "band_gap_eV": 1.16, "gap_is_direct": false, "least_direct_gap_eV": 1.2, "density_g_per_cm3": 6.25, "volume_Å3_per_atom": 13.97, "magnetic_order": "antiferromagnetic", "kind_of_order_is_decided_in_this_method": true, "net_moment_μB_per_formula_unit": 0.0, "dimensions_of_bonding": 3, "is_polar": false, "nearest_neighbours_Å": {"V–O": 1.88, "Zr–O": 2.06, "Ba–O": 2.86}, "neighbours": {"Ba1 and Ba2": "12 O at 2.86 to 2.95 Å [BaO₁₂ cuboctahedron]", "Zr": "6 O at 2.06 to 2.17 Å [ZrO₆ octahedron]", "V": "6 O (2 at 1.88 and 4 at 2.02 Å) [VO₆ octahedron]", "O1 and O2": "2 Zr at 2.06 to 2.10 Å (180° apart) and 4 Ba at 2.90 to 2.94 Å", "O3 and O4": "1 V at 1.88 to 2.02 Å, 1 Zr at 2.09 to 2.17 Å (V–O–Zr 177 to 178°) and 4 Ba at 2.86 to 2.95 Å"}, "shortest_distances_of_other_pairs_Å": {"Ba–Zr": 3.5, "Ba–V": 3.56}, "lowest_mixture_of_other_formulas": [{"formula": "BaZrO3", "space_group": "Pm-3m", "share_of_atoms": 0.667, "formation_energy_eV_per_atom": -3.685, "structure_is_from": "the Materials Project"}, {"formula": "Ba3V2O8", "space_group": "R-3m", "share_of_atoms": 0.281, "formation_energy_eV_per_atom": -3.077, "structure_is_from": "the Materials Project"}, {"formula": "BaV10O15", "space_group": "Cmce", "share_of_atoms": 0.047, "formation_energy_eV_per_atom": -2.559, "structure_is_from": "the Materials Project"}, {"formula": "V", "share_of_atoms": 0.005}], "energy_above_that_mixture_meV_per_atom": 28}, "structure": {"cell": {"a": 10.038, "b": 5.851, "c": 7.137, "beta": 90.82}, "sites": [["Ba", "2a", 0, 0, 0], ["Ba", "4i", 0.334, 0, 0.3362], ["Zr", "4i", 0.3341, 0, 0.826], ["V", "2c", 0, 0, 0.5], ["O", "2b", 0, 0.5, 0], ["O", "4e", 0.25, 0.25, 0], ["O", "4i", 0.1522, 0, 0.6569], ["O", "8j", 0.0844, 0.2442, 0.3409]], "relaxed_in": "r²SCAN+U (U = 1 eV on V)", "before_relaxation": {"source": "a calculated one from the Alexandria database", "space_group": "P-3m1", "cell": {"a": 5.903, "c": 7.199}, "sites": [["Ba", "1a", 0, 0, 0], ["Ba", "2d", "1/3", "2/3", 0.3356], ["Zr", "2d", "1/3", "2/3", 0.8255], ["V", "1b", 0, 0, 0.5], ["O", "3e", 0.5, 0, 0], ["O", "6i", 0.1611, 0.8389, 0.6572]]}}, "notes_on_the_results": {"notes": ["The crystal's relaxation began in space group P-3m1 with 15 atoms in the primitive cell, and didn't keep that symmetry.", "Through its 12 O, Ba1 shares faces with 6 Ba, 6 Zr and 2 V, and corners with 12 Ba. Through its 12 O, Ba2 shares faces with 6 Ba, 5 Zr and 3 V, and corners with 12 Ba. Through its 6 O, Zr shares faces with 8 Ba, and corners with 3 Zr (Zr–O–Zr 180°) and 3 V. Through its 6 O, V shares faces with 8 Ba, and corners with 6 Zr.", "The formation energy is relative to bcc Ba, ω-Zr (not its usual form), V's fitted energy and O₂'s fitted energy.", "The lowest calculated mixture of competing phases rests on the fitted energy of V, with which that metal's compounds are usually off by 0.1 eV for each of its atoms, and seldom by over 0.3. Alloys and other metal-rich compounds of V are left out in r²SCAN+U, and one of them might lower the mixture.", "Occupations of the d shells' natural orbitals, out of 1 for each spin, with U = 1 eV on V: V, majority 0.98, 0.36, 0.29, 0.22 × 2 and minority 0.31, 0.28, 0.18 × 2, 0.12.", "The electrons with a U may settle in several states, and this is the lowest that a search found in this cell. The orbitals with a U have less symmetry than the starting structure, and the atoms were free to follow."]}, "run_times": {"relaxation_and_ground_state": ["The learned potential PET-OMat, first guess at the structure, which DFT may not use (15 atoms): 16 s on 4 vCPUs (AMD EPYC).", "r²SCAN+U single point, 9 runs (15 atoms): from 10 s (60 k-points, light settings) to 26 s (4×4×4 k-mesh, spin-polarised) on 4 vCPUs (AMD EPYC), summing to 2.8 min.", "r²SCAN+U single point, 8 runs (spin-polarised): from 9 s (30 atoms, 12 k-points, light settings) to 18 s (30 atoms, 36 k-points, light settings) on 16 vCPUs (AMD EPYC), summing to 2.0 min.", "r²SCAN+U search for the lowest filling of the orbitals, 3 runs (spin-polarised, light settings): from 29 s (30 atoms, 8 k-points) to 2.5 min (15 atoms, 18 k-points) on 4 vCPUs (AMD EPYC), summing to 4.4 min.", "r²SCAN+U relaxation, 6 runs (spin-polarised): from 20 s (15 atoms, 180 k-points, 2 steps) to 93 s (30 atoms, 120 k-points, 3 steps) on 16 vCPUs (AMD EPYC), summing to 3.7 min.", "r²SCAN+U single point with band energies, 3 runs (30 atoms, 120 k-points, spin-polarised): from 71 s to 1.9 min (both of those: bands at 45 k-points) on 16 vCPUs (AMD EPYC), summing to 4.9 min.", "Together these used 3.3 vCPU-hours."]}}